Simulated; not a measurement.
{"formula": "Ta3Mo2Fe", "space_group": "P4/mmm", "property": "magnetic ground state among collinear orders", "method": {"name": "r²SCAN", "program": "dft", "known_error": "On metals of V to Ni other than oxides and halides in our tests, it told rightly whether a magnet has a net moment or is an antiferromagnet in 82 of 96, made strong magnets' net moments 14% too large on average, and gave moments to 13 of 22 that have no magnetic order. Its competing phases and elements may have used any of our builds. Put on one zero, their energies agreed within 0.13 meV per atom in nine of ten, but about one magnetic run in fifty ended in another state."}, "notes": ["The moments are spins alone, and a site's is that within a sphere whose radius is about 0.4 of its atom's shortest bond.", "A label such as Ta2 counts that element's sites, in the structure's order.", "The values with spin–orbit coupling rest on a further run, with no atom moved and the spins started along c. All the others leave it out.", "r²SCAN puts the magnetic metals Cr, Fe and Co too low in energy beside many of their compounds, so one that has been made can seem unstable, most of all where that element is among its competing phases.", "Plain r²SCAN's moments in the antiferromagnetic metals that we tested were about right where the measured ones are large, but 1 to 2 μB too high where those are about 2 μB or less. Plain r²SCAN also gives moments, small or large, to many metals that have no magnetic order."], "caution": "Some of these results are doubtful; see the notes after them.", "values": {"magnetic_order": "antiferromagnetic", "kind_of_order_is_decided_in_this_method": true, "net_moment_μB_per_formula_unit": 0.0, "site_moments_μB": {"Ta2": [0.26, -0.26], "Mo": [0.05, -0.05], "Fe": [1.83, -1.83]}, "with_spin_orbit": {"sizes_of_spin_moments_μB": {"Ta": {"from": 0.0, "to": 0.25}, "Fe": 1.86}}, "without_it_on_the_same_k_points": {"sizes_of_spin_moments_μB": {"Ta": {"from": 0.0, "to": 0.26}, "Fe": 1.86}}, "list_of_orders": [{"order": "the ground state's order (spins opposed in none of the Fe–Fe pairs at 3.19 Å, none at 4.51 Å and all at 9.43 Å)", "energy_meV_per_magnetic_atom": -16.2}, {"order": "spins opposed in none of the Fe–Fe pairs at 3.19 Å, none at 4.51 Å and half at 9.43 Å", "energy_meV_per_magnetic_atom": -11.2}, {"order": "parallel spins", "energy_meV_per_magnetic_atom": 0}, {"order": "spins opposed in half of the Fe–Fe pairs at 3.19 Å, all at 4.51 Å and all at 9.43 Å", "energy_meV_per_magnetic_atom": 94}, {"order": "spins opposed in all of the Fe–Fe pairs at 3.19 Å, none at 4.51 Å and all at 9.43 Å (1.4 μB on Fe)", "energy_meV_per_magnetic_atom": 178}]}, "structure": {"cell": {"a": 3.187, "c": 9.431}, "sites": [["Ta", "1a", 0, 0, 0], ["Ta", "2g", 0, 0, 0.34], ["Mo", "2h", 0.5, 0.5, 0.1726], ["Fe", "1d", 0.5, 0.5, 0.5]], "relaxed_in": "r²SCAN", "starting_structure": "a calculated one from the Alexandria database"}, "ground_state": {"method": "r²SCAN", "program": "dft", "energy_above_hull_meV_per_atom": 34}, "notes_on_the_results": {"notes": ["By their coarse meshes of k-points, the list's energies can be several meV off.", "Spins are parallel out to 9.01 Å, and opposed in all of the Fe–Fe pairs at 9.43 Å and in none at 9.56 Å. The spins form alternating (001) layers, 9.4 Å apart.", "This is the lowest state found from 13 collinear starts. The list's distances and energies, per Fe, are from rougher runs with fewer k-points, on the structure relaxed from parallel spins. With the full k-points, and relaxed only where that promised a gain, this state lies 11.5 meV per Fe below parallel spins. Relaxing this order promised next to no gain, so its structure is the one to which the parallel start relaxed. The list leaves out further states, from +113 up."]}}